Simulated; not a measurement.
{"series": "Core levels after adsorption of HNEtMe on hydroxylated SiO₂", "what_changes": "its form and face", "about": "These values are gathered from the members' own records, and the series may have further members that aren't given here. A pair of members is compared in the methods that have both. The methods disagree on it if two put it in opposite orders, each by more than any stated margin, and it's otherwise too close to tell if one is within that margin. Signs are counted likewise. A percentage is null where the mean size is within the margin. Agreement between methods doesn't show that they're right.", "quantities": [{"quantity": "N 1s binding energy from the clean face's vacuum level, in eV", "methods_and_checks": ["Plane-wave PAW DFT in VASP 6.6.1, as the difference of total energies with and without a core hole, corrected on a surface for the hole's periodic images. Each functional takes the same structure, which r²SCAN+rVV10 in our DFT code relaxed, mostly from a learned potential's proposal. Each element's binding energies are tied to one measured line, so the functionals' agreement on their size shows little, and it's their changes between members that test them. The runs have a frozen core, and on our test molecules r²SCAN's 2p shifts of Al, Si, P and S were on average 6 to 7% larger than all-electron PySCF's, by up to 0.6 eV, and some metals' were off by as large a share or more. A small shift whose initial- and final-state parts nearly cancel can be off by a larger one. A member with unlike atoms of an element gives the sort that its note names. Unless the quantity names an element, that atom can be of another element from one member to the next, as the one that binds comes first. Outside metals each face has its own zero, its vacuum level, so a change of binding energy between faces includes that of their potentials, and spectra wouldn't show it as it stands. Members can differ in their site and coverage, and their own records have the known errors."], "members": [{"member": "α-cristobalite SiO₂(101) with 4.9 single silanols per nm²", "note": "1s of N in HNEtMe (which has no bond to the surface), bonded to H and 2 C; its sort is unchecked against measurements", "r²SCAN": 405.43, "HSE06": 405.48, "PBEsol": 405.5}, {"member": "amorphous SiO₂ with 4.1 OH per nm²", "note": "1s of N in HNEtMe (which has no bond to the surface), bonded to H and 2 C; its sort is unchecked against measurements", "r²SCAN": 405.3, "HSE06": 405.35, "PBEsol": 405.34}], "agreement": {"margin": 0.1, "all methods": {"on_each_member's_sign": {"agree": 2, "disagree": 0}, "on_each_pair's_order": {"agree": 1, "disagree": 0}}, "HSE06 against r²SCAN": {"on_each_member's_sign": {"agree": 2, "disagree": 0}, "on_each_pair's_order": {"agree": 1, "disagree": 0}, "mean_difference": 0.05, "mean_absolute_difference_as_percent_of_the_mean_size": 0.0, "mean_absolute_difference_in_changes_between_members_as_percent_of_their_mean_size": 0.0}, "PBEsol against r²SCAN": {"on_each_member's_sign": {"agree": 2, "disagree": 0}, "on_each_pair's_order": {"agree": 1, "disagree": 0}, "mean_difference": 0.055, "mean_absolute_difference_as_percent_of_the_mean_size": 0.0, "mean_absolute_difference_in_changes_between_members_as_percent_of_their_mean_size": 23.1}}}, {"quantity": "shift from free HNEtMe's N bonded to H and 2 C, in eV", "methods_and_checks": ["Plane-wave PAW DFT in VASP 6.6.1, as the difference of total energies with and without a core hole, corrected on a surface for the hole's periodic images. Each functional takes the same structure, which r²SCAN+rVV10 in our DFT code relaxed, mostly from a learned potential's proposal. Each element's binding energies are tied to one measured line, so the functionals' agreement on their size shows little, and it's their changes between members that test them. The runs have a frozen core, and on our test molecules r²SCAN's 2p shifts of Al, Si, P and S were on average 6 to 7% larger than all-electron PySCF's, by up to 0.6 eV, and some metals' were off by as large a share or more. A small shift whose initial- and final-state parts nearly cancel can be off by a larger one. A member with unlike atoms of an element gives the sort that its note names. Unless the quantity names an element, that atom can be of another element from one member to the next, as the one that binds comes first. Outside metals each face has its own zero, its vacuum level, so a change of binding energy between faces includes that of their potentials, and spectra wouldn't show it as it stands. Members can differ in their site and coverage, and their own records have the known errors."], "members": [{"member": "α-cristobalite SiO₂(101) with 4.9 single silanols per nm²", "note": "1s of N in HNEtMe (which has no bond to the surface), bonded to H and 2 C; counted from free HNEtMe's N bonded to H and 2 C; its sort is unchecked against measurements", "r²SCAN": 0.79, "HSE06": 0.83, "PBEsol": 0.76}, {"member": "amorphous SiO₂ with 4.1 OH per nm²", "note": "1s of N in HNEtMe (which has no bond to the surface), bonded to H and 2 C; counted from free HNEtMe's N bonded to H and 2 C; its sort is unchecked against measurements", "r²SCAN": 0.66, "HSE06": 0.7, "PBEsol": 0.6}], "agreement": {"margin": 0.1, "all methods": {"on_each_member's_sign": {"agree": 2, "disagree": 0}, "on_each_pair's_order": {"agree": 1, "disagree": 0}}, "HSE06 against r²SCAN": {"on_each_member's_sign": {"agree": 2, "disagree": 0}, "on_each_pair's_order": {"agree": 1, "disagree": 0}, "mean_difference": 0.04, "mean_absolute_difference_as_percent_of_the_mean_size": 5.5, "mean_absolute_difference_in_changes_between_members_as_percent_of_their_mean_size": 0.0}, "PBEsol against r²SCAN": {"on_each_member's_sign": {"agree": 2, "disagree": 0}, "on_each_pair's_order": {"agree": 1, "disagree": 0}, "mean_difference": -0.045, "mean_absolute_difference_as_percent_of_the_mean_size": 6.2, "mean_absolute_difference_in_changes_between_members_as_percent_of_their_mean_size": 23.1}}}, {"quantity": "C 1s binding energy from the clean face's vacuum level, in eV", "methods_and_checks": ["Plane-wave PAW DFT in VASP 6.6.1, as the difference of total energies with and without a core hole, corrected on a surface for the hole's periodic images. Each functional takes the same structure, which r²SCAN+rVV10 in our DFT code relaxed, mostly from a learned potential's proposal. Each element's binding energies are tied to one measured line, so the functionals' agreement on their size shows little, and it's their changes between members that test them. The runs have a frozen core, and on our test molecules r²SCAN's 2p shifts of Al, Si, P and S were on average 6 to 7% larger than all-electron PySCF's, by up to 0.6 eV, and some metals' were off by as large a share or more. A small shift whose initial- and final-state parts nearly cancel can be off by a larger one. A member with unlike atoms of an element gives the sort that its note names. Unless the quantity names an element, that atom can be of another element from one member to the next, as the one that binds comes first. Outside metals each face has its own zero, its vacuum level, so a change of binding energy between faces includes that of their potentials, and spectra wouldn't show it as it stands. Members can differ in their site and coverage, and their own records have the known errors."], "members": [{"member": "α-cristobalite SiO₂(101) with 4.9 single silanols per nm²", "note": "1s of C in HNEtMe (which has no bond to the surface), bonded to 2 H, N and C; its sort is unchecked against measurements", "r²SCAN": 291.63, "HSE06": 291.66, "PBEsol": 291.62}, {"member": "amorphous SiO₂ with 4.1 OH per nm²", "note": "1s of C in HNEtMe (which has no bond to the surface), bonded to 2 H, N and C; its sort is unchecked against measurements", "r²SCAN": 291.45, "HSE06": 291.48, "PBEsol": 291.42}], "agreement": {"margin": 0.1, "all methods": {"on_each_member's_sign": {"agree": 2, "disagree": 0}, "on_each_pair's_order": {"agree": 1, "disagree": 0}}, "HSE06 against r²SCAN": {"on_each_member's_sign": {"agree": 2, "disagree": 0}, "on_each_pair's_order": {"agree": 1, "disagree": 0}, "mean_difference": 0.03, "mean_absolute_difference_as_percent_of_the_mean_size": 0.0, "mean_absolute_difference_in_changes_between_members_as_percent_of_their_mean_size": 0.0}, "PBEsol against r²SCAN": {"on_each_member's_sign": {"agree": 2, "disagree": 0}, "on_each_pair's_order": {"agree": 1, "disagree": 0}, "mean_difference": -0.02, "mean_absolute_difference_as_percent_of_the_mean_size": 0.0, "mean_absolute_difference_in_changes_between_members_as_percent_of_their_mean_size": 11.1}}}, {"quantity": "shift from free HNEtMe's C bonded to 2 H, N and C, in eV", "methods_and_checks": ["Plane-wave PAW DFT in VASP 6.6.1, as the difference of total energies with and without a core hole, corrected on a surface for the hole's periodic images. Each functional takes the same structure, which r²SCAN+rVV10 in our DFT code relaxed, mostly from a learned potential's proposal. Each element's binding energies are tied to one measured line, so the functionals' agreement on their size shows little, and it's their changes between members that test them. The runs have a frozen core, and on our test molecules r²SCAN's 2p shifts of Al, Si, P and S were on average 6 to 7% larger than all-electron PySCF's, by up to 0.6 eV, and some metals' were off by as large a share or more. A small shift whose initial- and final-state parts nearly cancel can be off by a larger one. A member with unlike atoms of an element gives the sort that its note names. Unless the quantity names an element, that atom can be of another element from one member to the next, as the one that binds comes first. Outside metals each face has its own zero, its vacuum level, so a change of binding energy between faces includes that of their potentials, and spectra wouldn't show it as it stands. Members can differ in their site and coverage, and their own records have the known errors."], "members": [{"member": "α-cristobalite SiO₂(101) with 4.9 single silanols per nm²", "note": "1s of C in HNEtMe (which has no bond to the surface), bonded to 2 H, N and C; counted from free HNEtMe's C bonded to 2 H, N and C; its sort is unchecked against measurements", "r²SCAN": 0.31, "HSE06": 0.31, "PBEsol": 0.26}, {"member": "amorphous SiO₂ with 4.1 OH per nm²", "note": "1s of C in HNEtMe (which has no bond to the surface), bonded to 2 H, N and C; counted from free HNEtMe's C bonded to 2 H, N and C; its sort is unchecked against measurements", "r²SCAN": 0.13, "HSE06": 0.13, "PBEsol": 0.05}], "agreement": {"margin": 0.1, "all methods": {"on_each_member's_sign": {"agree": 1, "disagree": 0, "too_close_to_tell": 1}, "on_each_pair's_order": {"agree": 1, "disagree": 0}}, "HSE06 against r²SCAN": {"on_each_member's_sign": {"agree": 2, "disagree": 0}, "on_each_pair's_order": {"agree": 1, "disagree": 0}, "mean_difference": 0.0, "mean_absolute_difference_as_percent_of_the_mean_size": 0.0, "mean_absolute_difference_in_changes_between_members_as_percent_of_their_mean_size": 0.0}, "PBEsol against r²SCAN": {"on_each_member's_sign": {"agree": 1, "disagree": 0, "too_close_to_tell": 1}, "on_each_pair's_order": {"agree": 1, "disagree": 0}, "mean_difference": -0.065, "mean_absolute_difference_as_percent_of_the_mean_size": 29.5, "mean_absolute_difference_in_changes_between_members_as_percent_of_their_mean_size": 16.7}}}, {"quantity": "shift from free HNEtMe's C bonded to 3 H and N, in eV", "methods_and_checks": ["Plane-wave PAW DFT in VASP 6.6.1, as the difference of total energies with and without a core hole, corrected on a surface for the hole's periodic images. Each functional takes the same structure, which r²SCAN+rVV10 in our DFT code relaxed, mostly from a learned potential's proposal. Each element's binding energies are tied to one measured line, so the functionals' agreement on their size shows little, and it's their changes between members that test them. The runs have a frozen core, and on our test molecules r²SCAN's 2p shifts of Al, Si, P and S were on average 6 to 7% larger than all-electron PySCF's, by up to 0.6 eV, and some metals' were off by as large a share or more. A small shift whose initial- and final-state parts nearly cancel can be off by a larger one. A member with unlike atoms of an element gives the sort that its note names. Unless the quantity names an element, that atom can be of another element from one member to the next, as the one that binds comes first. Outside metals each face has its own zero, its vacuum level, so a change of binding energy between faces includes that of their potentials, and spectra wouldn't show it as it stands. Members can differ in their site and coverage, and their own records have the known errors."], "members": [{"member": "α-cristobalite SiO₂(101) with 4.9 single silanols per nm²", "note": "1s of C in HNEtMe (which has no bond to the surface), bonded to 3 H and N; counted from free HNEtMe's C bonded to 3 H and N; its sort is unchecked against measurements", "r²SCAN": 0.37, "HSE06": 0.37, "PBEsol": 0.32}, {"member": "amorphous SiO₂ with 4.1 OH per nm²", "note": "1s of C in HNEtMe (which has no bond to the surface), bonded to 3 H and N; counted from free HNEtMe's C bonded to 3 H and N; its sort is unchecked against measurements", "r²SCAN": 0.11, "HSE06": 0.11, "PBEsol": 0.04}], "agreement": {"margin": 0.1, "all methods": {"on_each_member's_sign": {"agree": 1, "disagree": 0, "too_close_to_tell": 1}, "on_each_pair's_order": {"agree": 1, "disagree": 0}}, "HSE06 against r²SCAN": {"on_each_member's_sign": {"agree": 2, "disagree": 0}, "on_each_pair's_order": {"agree": 1, "disagree": 0}, "mean_difference": 0.0, "mean_absolute_difference_as_percent_of_the_mean_size": 0.0, "mean_absolute_difference_in_changes_between_members_as_percent_of_their_mean_size": 0.0}, "PBEsol against r²SCAN": {"on_each_member's_sign": {"agree": 1, "disagree": 0, "too_close_to_tell": 1}, "on_each_pair's_order": {"agree": 1, "disagree": 0}, "mean_difference": -0.06, "mean_absolute_difference_as_percent_of_the_mean_size": 25.0, "mean_absolute_difference_in_changes_between_members_as_percent_of_their_mean_size": 7.7}}}, {"quantity": "shift from free HNEtMe's C bonded to 3 H and C, in eV", "methods_and_checks": ["Plane-wave PAW DFT in VASP 6.6.1, as the difference of total energies with and without a core hole, corrected on a surface for the hole's periodic images. Each functional takes the same structure, which r²SCAN+rVV10 in our DFT code relaxed, mostly from a learned potential's proposal. Each element's binding energies are tied to one measured line, so the functionals' agreement on their size shows little, and it's their changes between members that test them. The runs have a frozen core, and on our test molecules r²SCAN's 2p shifts of Al, Si, P and S were on average 6 to 7% larger than all-electron PySCF's, by up to 0.6 eV, and some metals' were off by as large a share or more. A small shift whose initial- and final-state parts nearly cancel can be off by a larger one. A member with unlike atoms of an element gives the sort that its note names. Unless the quantity names an element, that atom can be of another element from one member to the next, as the one that binds comes first. Outside metals each face has its own zero, its vacuum level, so a change of binding energy between faces includes that of their potentials, and spectra wouldn't show it as it stands. Members can differ in their site and coverage, and their own records have the known errors."], "members": [{"member": "α-cristobalite SiO₂(101) with 4.9 single silanols per nm²", "note": "1s of C in HNEtMe (which has no bond to the surface), bonded to 3 H and C; counted from free HNEtMe's C bonded to 3 H and C; its sort is unchecked against measurements", "r²SCAN": -0.24, "HSE06": -0.24, "PBEsol": -0.3}, {"member": "amorphous SiO₂ with 4.1 OH per nm²", "note": "1s of C in HNEtMe (which has no bond to the surface), bonded to 3 H and C; counted from free HNEtMe's C bonded to 3 H and C; its sort is unchecked against measurements", "r²SCAN": -0.45, "HSE06": -0.45, "PBEsol": -0.54}], "agreement": {"margin": 0.1, "all methods": {"on_each_member's_sign": {"agree": 2, "disagree": 0}, "on_each_pair's_order": {"agree": 1, "disagree": 0}}, "HSE06 against r²SCAN": {"on_each_member's_sign": {"agree": 2, "disagree": 0}, "on_each_pair's_order": {"agree": 1, "disagree": 0}, "mean_difference": 0.0, "mean_absolute_difference_as_percent_of_the_mean_size": 0.0, "mean_absolute_difference_in_changes_between_members_as_percent_of_their_mean_size": 0.0}, "PBEsol against r²SCAN": {"on_each_member's_sign": {"agree": 2, "disagree": 0}, "on_each_pair's_order": {"agree": 1, "disagree": 0}, "mean_difference": -0.075, "mean_absolute_difference_as_percent_of_the_mean_size": 21.7, "mean_absolute_difference_in_changes_between_members_as_percent_of_their_mean_size": 14.3}}}]}